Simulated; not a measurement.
{"formula": "Mg5AgIn2Ga2", "space_group": "P4/mbm", "property": "orbital make-up of the electronic states", "method": {"name": "r²SCAN, with Löwdin's projections of the states", "program": "our DFT code", "known_error": "In our tests on 61 crystals, our DFT code and VASP agreed within 0.05 eV on a centre and 1 point on a share nine times in ten, but another choice of orbitals often changes a share by 10 to 60% of itself, and typically moves a centre by 0.1 eV, or by 0.3 for an early metal's d and 0.7 for a metal's p."}, "notes": ["Our DFT code projects the states on free atoms' orbitals, made orthogonal by Löwdin's method, and our own script averages over energy, so counts and shares are approximate.", "A shell's centre is the mean energy of the middle 80% of its filled states, over all its element's atoms, and its marks are the means around their 10% and 90% points. Its count includes its share of the bonds, so a formally empty shell has one too.", "Energies are from the Fermi level, and states are counted down to −12 eV, or −17 for In 5s, In 5p, Ga 4s and Ga 4p. A shell may have gaps between its marks, so its centre is a mean and needn't be a level. Weight in a distant band can pull a mark far out, and the centre too.", "Densities of states are of both spins, and are converged to about 5%, except beside narrow peaks and in dips. Those at the Fermi level are averaged over about 0.1 eV, so beside a steep edge they take in its tail.", "The rest of the states lies in shells that aren't named, such as most elements' outer s, or in no orbital, as between the atoms. Most metals' empty p shells aren't projected on, so their neighbours' counts and shares take in part of that weight.", "These states are calculated without spin–orbit coupling, which would split In 5p."], "values": {"filled_shells": {"Ag 4d": {"electrons_per_atom": 9.9, "centre_eV": -5.59, "lower_mark_eV": -6.1, "upper_mark_eV": -5.0}, "In 5s": {"electrons_per_atom": 1.4, "centre_eV": -5.16, "lower_mark_eV": -8.2, "upper_mark_eV": -1.4}, "In 5p": {"electrons_per_atom": 2.5, "centre_eV": -2.92, "lower_mark_eV": -6.9, "upper_mark_eV": -0.6}, "Ga 4s": {"electrons_per_atom": 1.5, "centre_eV": -6.25, "lower_mark_eV": -8.9, "upper_mark_eV": -1.9}, "Ga 4p": {"electrons_per_atom": 3.0, "centre_eV": -2.7, "lower_mark_eV": -6.6, "upper_mark_eV": -0.6}}, "states_at_the_fermi_level_per_eV_per_atom": 0.33, "mean_states_per_eV_per_atom_in_ranges_from_the_fermi_level": {"−1.5 to 0 eV": 0.35, "−0.3 to 0 eV": 0.34, "0 to 0.3 eV": 0.3, "0 to 1.5 eV": 0.36}, "shares_at_the_fermi_level_percent": {"Ga 4p": 28, "In 5p": 27, "In 5s": 5, "Ga 4s": 5, "Ag 4d": 1, "the rest": 34}, "states_at_the_fermi_level_per_eV_per_atom_of_its_element": {"Ag 4d": 0.03, "In 5s": 0.079, "In 5p": 0.44, "Ga 4s": 0.078, "Ga 4p": 0.47}}, "structure": {"cell": {"a": 11.78, "c": 3.078}, "sites": [["Mg", "2c", 0, 0.5, 0.5], ["Mg", "8j", 0.0213, 0.201, 0.5], ["Ag", "2a", 0, 0, 0], ["In", "4g", 0.1945, 0.6945, 0], ["Ga", "4g", 0.3632, 0.8632, 0]], "relaxed_in": "r²SCAN", "starting_structure": "a calculated one from the Alexandria database"}, "ground_state": {"method": "r²SCAN", "program": "our DFT code", "energy_above_hull_meV_per_atom": 81, "magnetic_order": "none"}, "notes_on_the_results": {"notes": ["Within 1.5 eV of the Fermi level the density of states, per eV and atom and averaged over about 0.1 eV, is highest (0.43) at +1.30 eV. Within 1.5 eV of the Fermi level it is lowest (0.28) at +0.05 eV."]}, "run_times": {"this_property": ["Our DFT code, r²SCAN single point with density of states (20 atoms, 108 k-points, 756-point k-mesh for the density of states): 68 s on 16 vCPUs (Intel Xeon)."]}}